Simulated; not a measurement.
{"formula": "Sr2AgGa4Ge3", "space_group": "P-4m2", "property": "relaxed structure and formation energy", "method": {"name": "r²SCAN", "program": "dft", "known_error": "On alloys and other crystals with few anions or none in our tests, it missed measured formation enthalpies by 0.05 eV per atom and volumes by 1.5% on average. Its competing phases and elements may have used any of our builds. Put on one zero, their energies agreed within 0.13 meV per atom in nine of ten, but about one magnetic run in fifty ended in another state."}, "notes": ["A learned potential took the relaxation's first steps, and DFT finished it. No distortion of lower symmetry was looked for, except any that an order of spins or orbitals brings, so the crystal may be unstable against one.", "The hull is built from a list of measured and predicted phases of these elements, in the same method. Most of those were relaxed by a learned potential and then loosely by DFT, which in a few left the potential's cell as it was.", "In our tests the cohesive energies of 22 transition metals missed by 0.4 eV per atom on average, and a compound carries its elements' errors in proportion.", "The states at the Fermi level are averaged over about 0.1 eV.", "A label such as Ga1 counts that element's sites, in the structure's order.", "The formation energy is relative to fcc Sr (ferromagnetic in r²SCAN, unlike the real metal; the moments lower that metal by about 8 meV per Sr atom), fcc Ag, α-Ga and diamond Ge.", "Our list of phases has no other structure of this formula, so none was compared."], "values": {"formation_energy_eV_per_atom": -0.354, "energy_above_hull_meV_per_atom": 71, "cohesive_energy_eV_per_atom": 3.3, "band_gap_eV": 0.0, "states_at_fermi_level_per_eV_per_atom": 0.3, "unenhanced_sommerfeld_coefficient_mJ_per_K2_per_mol_of_atoms": 0.71, "density_g_per_cm3": 5.96, "volume_Å3_per_atom": 21.71, "magnetic_order": "none", "dimensions_of_bonding": 3, "is_polar": false, "nearest_neighbours_Å": {"Ga–Ge": 2.54, "Ag–Ga": 2.65, "Sr–Ag": 3.43}, "neighbours": {"Sr": "2 Ag at 3.43 Å, 6 Ge (2 at 3.43 and 4 at 3.50 Å) and 8 Ga (4 at 3.46 and 4 at 3.47 Å) [1 more Ge at 3.87 Å]", "Ag": "4 Ga at 2.65 Å, 4 Ge at 3.25 Å and 4 Sr at 3.43 Å", "Ga1 and Ga2": "4 Ge at 2.63 Å, 4 Ga at 3.25 Å and 4 Sr at 3.46 Å", "Ga3": "3 Ge (1 at 2.54 and 2 at 2.65 Å), 2 Ag at 2.65 Å and 4 Sr at 3.47 Å", "Ge1": "4 Ga at 2.65 Å, 4 Ag at 3.25 Å and 4 Sr at 3.43 Å [distorted cuboctahedron]", "Ge2": "5 Ga (1 at 2.54 and 4 at 2.63 Å) and 4 Sr at 3.50 Å [1 more Sr at 3.87 Å]"}, "lowest_mixture_of_other_formulas": [{"formula": "SrGa2Ge3", "space_group": "Cmc2_1", "share_of_atoms": 0.4, "formation_energy_eV_per_atom": -0.362, "structure_is_by_analogy": true}, {"formula": "SrGa4", "space_group": "I4/mmm", "share_of_atoms": 0.333, "formation_energy_eV_per_atom": -0.479, "structure_is_from": "the Materials Project"}, {"formula": "Sr2AgGe3", "space_group": "Fmmm", "share_of_atoms": 0.2, "formation_energy_eV_per_atom": -0.6, "structure_is_from": "OQMD"}, {"formula": "Ag", "share_of_atoms": 0.067}], "energy_above_that_mixture_meV_per_atom": 71}, "structure": {"cell": {"a": 4.593, "c": 10.291}, "sites": [["Sr", "2g", 0, 0.5, 0.2482], ["Ag", "1a", 0, 0, 0], ["Ga", "1c", 0.5, 0.5, 0.5], ["Ga", "1d", 0, 0, 0.5], ["Ga", "2g", 0, 0.5, 0.8712], ["Ge", "1b", 0.5, 0.5, 0], ["Ge", "2g", 0, 0.5, 0.6239]], "relaxed_in": "r²SCAN", "before_relaxation": {"source": "a calculated one from the Alexandria database", "space_group": "P-4m2", "cell": {"a": 4.639, "c": 10.453}, "sites": [["Sr", "2g", 0, 0.5, 0.2471], ["Ag", "1a", 0, 0, 0], ["Ga", "1c", 0.5, 0.5, 0.5], ["Ga", "1d", 0, 0, 0.5], ["Ga", "2g", 0, 0.5, 0.8726], ["Ge", "1b", 0.5, 0.5, 0], ["Ge", "2g", 0, 0.5, 0.6266]]}}, "notes_on_the_results": {"notes": ["No moments survive from a start with parallel spins."]}, "run_times": {"relaxation_and_ground_state": ["The learned potential PET-MAD, first guess at the structure, which DFT may not use (10 atoms): 13 s on 4 vCPUs (Intel Xeon).", "r²SCAN single point, 4 runs (10 atoms): from 8 s (144 k-points, light settings) to 34 s (432 k-points) on 4 vCPUs, summing to 76 s.", "r²SCAN relaxation (10 atoms, 192 k-points, 5 steps): 11 s on 16 vCPUs (AMD EPYC).", "r²SCAN single point with band energies (10 atoms, 196 k-points, bands at 121 k-points): 18 s on 16 vCPUs (AMD EPYC).", "Together these used 14 vCPU-minutes."]}}